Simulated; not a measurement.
{"formula": "Bi2Ge3S6", "space_group": "C2/m", "property": "band gap under pressure", "method": {"name": "r²SCAN, from cells of slightly less and more volume with the shape and atoms relaxed, at 0 K", "program": "dft", "known_error": "In our tests of r²SCAN on nine mostly stiff crystals without moments, the gap's dE/d ln V was on average 1.0 eV from the measured one and its dE/dP 7 meV per GPa, though a soft crystal's error per GPa can be many times that."}, "notes": ["The remaining notes are on the crystal's structure and ground state.", "The ground state's two gaps alone don't show whether spin–orbit coupling has inverted the bands.", "Without spin–orbit coupling, the gap in r²SCAN of a compound of Pb, Bi or Po can be far wider than the real one, as it is in PbTe and Bi₂Te₃.", "With spin–orbit coupling a gap in r²SCAN is usually too narrow, unless the bands are inverted, so it needn't be nearer the real one than the gap without."], "caution": "Some of these results are doubtful; see the notes after them.", "structure": {"cell": {"a": 13.635, "b": 3.889, "c": 20.091, "beta": 91.48}, "sites": [["Bi", "4i", 0.1112, 0, 0.3773], ["Bi", "4i", 0.3577, 0, 0.0502], ["Ge", "4i", 0.0734, 0, 0.1273], ["Ge", "4i", 0.2113, 0, 0.7411], ["Ge", "4i", 0.3851, 0, 0.4411], ["S", "2a", 0, 0, 0], ["S", "2c", 0, 0, 0.5], ["S", "4i", 0.1702, 0, 0.2505], ["S", "4i", 0.2244, 0, 0.6186], ["S", "4i", 0.2635, 0, 0.9087], ["S", "4i", 0.4813, 0, 0.343], ["S", "4i", 0.4697, 0, 0.1617]], "relaxed_in": "r²SCAN", "starting_structure": "a guess, made by putting other elements into another crystal's structure, and relaxing or resizing it with learned potentials"}, "values": {"gap_slope_with_pressure_meV_per_GPa": -134, "gap_slope_with_log_volume_eV": 3.68, "least_direct_gap_slope_with_log_volume_eV": 3.74, "hydrostatic_bulk_modulus_GPa": 27.4}, "ground_state": {"method": "r²SCAN", "program": "dft", "energy_above_hull_meV_per_atom": 99, "band_gap_eV": 0.56, "band_gap_with_spin_orbit_eV": 0.13, "magnetic_order": "none"}, "notes_on_the_results": {"notes": ["With 2% less and more volume (steps of 0.02 in ln V), and the shape and atoms relaxed, the pressure changes by +0.61 and −0.49 GPa, which is a bulk modulus of 27.4 GPa. Each 1% of volume changes a by 0.47%, b by 0.09% and c by 0.44%, and the angles too.", "The r²SCAN gap changes by −71 meV when squeezed and by +76 meV when stretched, so dE/d ln V is 3.68 eV and dE/dP is −134.3 meV per GPa.", "The least direct gap changes by −71 meV when squeezed and by +78 meV when stretched, so its dE/d ln V is 3.74 eV and its dE/dP is −136.5 meV per GPa.", "Its elastic constants didn't settle whether the structure is mechanically stable, and these results are for it with its symmetry kept.", "Spin–orbit coupling more than halves the gap in r²SCAN, so these values, which leave it out, may be far off."]}, "run_times": {"this_property": ["r²SCAN relaxation in a fixed cell, 7 runs (22 atoms, 80 k-points): from 23 s (1 step) to 83 s (9 steps) on 16 vCPUs (AMD EPYC), summing to 6.5 min.", "r²SCAN single point with band energies, 3 runs (22 atoms, 48 k-points): from 15 s to 19 s (both of those: bands at 29 k-points) on 16 vCPUs (AMD EPYC), summing to 51 s.", "Together these used 2.0 vCPU-hours."]}}